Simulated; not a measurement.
{"formula": "Ba2ScO4", "space_group": "I4/mmm", "property": "surface energy and work function", "of": {"face": "(1 0 3)", "termination": "half a plane of O, with Ba at 1.30 Å beneath it as cut"}, "method": {"name": "r²SCAN on a slab", "program": "dft", "known_error": "In our r²SCAN tests on four faces of Fe and Ni, work functions were 0.25 to 1.0 eV too low, and Fe's mean surface energy matched measurement; other magnets' are untested."}, "notes": ["The slab was started in the crystal's magnetic order, and no other was tried at the face.", "The surface stress is rough: in our test on one face of a metal, it went from 0.8 to 1.9 N/m with the mesh and the thickness.", "The cut leaves half of one plane on each side, and a face that ends in a whole plane can have very different values.", "The cut breaks 23.6 Ba–O (2.65 to 2.96 Å) and 5.2 Sc–O (2.09 to 2.12 Å) bonds per nm², for the two new faces together.", "The slab is bare and stoichiometric. A learned potential (PET-OMat) chose its cut and starting positions, from which r²SCAN relaxed it. A reconstruction may have been missed, and no other thickness was tried.", "The remaining notes are on the crystal's structure and ground state.", "r²SCAN can give a metal moments that are too large, or that the real one lacks, and can choose the wrong order."], "caution": "Some of these results are doubtful; see the notes after them.", "structure": {"cell": {"a": 4.175, "c": 13.335}, "sites": [["Ba", "4e", 0, 0, 0.3579], ["Sc", "2a", 0, 0, 0], ["O", "4c", 0, 0.5, 0], ["O", "4e", 0, 0, 0.1591]], "relaxed_in": "r²SCAN", "starting_structure": "a calculated one from the Open Quantum Materials Database", "slab": {"atoms": 56, "thickness_A": 12.2, "surface_cell": {"a": 4.18, "b": 18.3, "gamma": 90.0}}}, "values": {"surface_energy_J_per_m2": 0.89, "work_function_eV": 4.96, "tensile_surface_stress_averaged_over_directions_N_per_m": -0.3, "outer_atoms_move_out_from_slab_middle_A": {"O": {"least": -0.53, "greatest": -0.37}}}, "ground_state": {"method": "r²SCAN", "program": "dft", "energy_above_hull_meV_per_atom": 57, "magnetic_order": "ferromagnetic"}, "notes_on_the_results": {"notes": ["The final run leaves forces of up to 0.42 eV/Å, so the slab isn't fully relaxed.", "Another cut of this face gives 0.88 J/m².", "The remaining notes are on the crystal's structure and ground state.", "The crystal's carriers and moments are those of holes in its anions' p bands. A functional without exact exchange spreads such holes too far, and so can a hybrid on the same symmetric structure. A real crystal would probably trap them, on single anions or in bonds between two, and not be a magnetic metal."]}, "run_times": {"this_property": ["The learned potential PET-OMat, first guess at the structure, which DFT may not use (7 atoms): 7 s on 4 vCPUs (AMD EPYC).", "The learned potential PET-OMat, screening and relaxations of candidate slabs, 3 runs (at most 96 atoms): from 43 s (1 face) to 3.4 min (13 faces) on 16 vCPUs (AMD EPYC), summing to 5.0 min.", "r²SCAN relaxation in a fixed cell, 5 runs (spin-polarised, cell with vacuum): from 17 s (14 atoms, 81 k-points, 4 steps) to 4.9 min (56 atoms, 18 k-points, 12 steps) on 16 vCPUs (AMD EPYC), summing to 14 min.", "r²SCAN single point, 9 runs (spin-polarised): from 17 s (7 atoms, 1,690 k-points) to 3.6 min (56 atoms, 39 k-points, cell with vacuum) on 16 vCPUs (AMD EPYC), summing to 15 min.", "r²SCAN single point with band energies (42 atoms, 56 k-points, bands at 20 k-points, spin-polarised, cell with vacuum): 2.9 min on 16 vCPUs (AMD EPYC).", "Together these used 9.8 vCPU-hours.", "These runs were for 5 cuts of its faces together."]}}